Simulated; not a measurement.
{"formula": "Fe2GeP", "space_group": "P2_1/c", "property": "relaxed structure and formation energy", "method": {"name": "r²SCAN", "program": "dft", "known_error": "On magnetic metals in our tests, it missed measured formation enthalpies by 0.08 eV per atom and volumes by 2% on average. Its competing phases and elements may have used any of our builds. Put on one zero, their energies agreed within 0.13 meV per atom in nine of ten, but about one magnetic run in fifty ended in another state."}, "notes": ["A learned potential took the relaxation's first steps, and DFT finished it. No distortion of lower symmetry was looked for, except any that an order of spins or orbitals brings, so the crystal may be unstable against one.", "The hull is built from a list of measured and predicted phases of these elements, in the same method. Most of those were relaxed by a learned potential and then loosely by DFT, which in a few left the potential's cell as it was.", "In our tests the cohesive energies of 22 transition metals missed by 0.4 eV per atom on average, and a compound carries its elements' errors in proportion.", "The states at the Fermi level are averaged over about 0.1 eV.", "A label such as Fe1 counts that element's sites, in the structure's order.", "Our list of phases has no other structure of this formula, so none was compared.", "r²SCAN puts the magnetic metals Cr, Fe and Co too low in energy beside many of their compounds, so one that has been made can seem unstable, most of all where that element is among its competing phases. In our tests, the formation energies of CoSb, Co₂P, Zr₂Co, HfCo₂, FeGe, FeSi and Cr₃Si lay about 0.1 to 0.2 eV per atom above measured ones, but those of Pt's alloys with Cr or Fe (CrPt₃, FePt, FePt₃ and Fe₃Pt) lay about as far below.", "r²SCAN can give a metal moments that are too large, or that the real one lacks, and can choose the wrong order."], "structure": {"cell": {"a": 6.512, "b": 5.935, "c": 5.161, "beta": 89.7}, "sites": [["Fe", "4e", 0.0949, 0.201, 0.0069], ["Fe", "4e", 0.3342, 0.7093, 0.4989], ["Ge", "4e", 0.3744, 0.099, 0.3033], ["P", "4e", 0.1113, 0.5516, 0.1907]], "relaxed_in": "r²SCAN", "before_relaxation": {"source": "a guess, made by putting other elements into another crystal's structure, and relaxing or resizing it with learned potentials", "space_group": "P2_1/c", "cell": {"a": 6.376, "b": 5.884, "c": 5.249, "beta": 90.03}, "sites": [["Fe", "4e", 0.097, 0.1973, 0.0035], ["Fe", "4e", 0.3394, 0.7015, 0.4971], ["Ge", "4e", 0.377, 0.0903, 0.3023], ["P", "4e", 0.1195, 0.5584, 0.1925]]}}, "values": {"formation_energy_eV_per_atom": -0.167, "energy_above_hull_meV_per_atom": 83, "cohesive_energy_eV_per_atom": 4.32, "band_gap_eV": 0.0, "states_at_fermi_level_per_eV_per_atom": 0.51, "unenhanced_sommerfeld_coefficient_mJ_per_K2_per_mol_of_atoms": 1.2, "density_g_per_cm3": 7.17, "volume_Å3_per_atom": 12.47, "magnetic_order": "antiferromagnetic", "kind_of_order_is_decided_in_this_method": true, "net_moment_μB_per_formula_unit": 0.0, "dimensions_of_bonding": 3, "is_polar": false, "nearest_neighbours_Å": {"Fe–P": 2.22, "Fe–Ge": 2.41}, "neighbours": {"Fe1": "4 P (1 at 2.22, 2 at 2.24 and 1 at 2.29 Å), 2 Ge at 2.41 and 2.46 Å and 5 Fe at 2.65 to 2.89 Å", "Fe2": "2 P at 2.26 and 2.35 Å, 4 Ge (1 at 2.43, 1 at 2.44 and 2 at 2.54 Å) and 4 Fe (2 at 2.63, 1 at 2.80 and 1 at 2.89 Å)", "Ge": "6 Fe at 2.41 to 2.54 Å, 1 P at 2.77 Å and 1 Ge at 2.87 Å [2 more P at 3.18 to 3.24 Å]", "P": "6 Fe at 2.22 to 2.35 Å, 1 P at 2.53 Å and 1 Ge at 2.77 Å"}, "lowest_mixture_of_other_formulas": [{"formula": "FeP", "space_group": "Pnma", "share_of_atoms": 0.5, "formation_energy_eV_per_atom": -0.45, "structure_is_from": "the Materials Project"}, {"formula": "Fe3Ge", "space_group": "Pm-3m", "share_of_atoms": 0.333, "formation_energy_eV_per_atom": -0.075, "structure_is_from": "the Materials Project"}, {"formula": "Ge", "share_of_atoms": 0.167}], "energy_above_that_mixture_meV_per_atom": 83}, "notes_on_the_results": {"notes": ["Through its 4 P, Fe1 shares edges with 5 Fe, and corners with 10 Fe (Fe–P–Fe 78 to 141°). Through its 2 P, Fe2 shares an edge with 1 Fe, and corners with 8 Fe (Fe–P–Fe 69 to 141°). That count leaves out Ge.", "The formation energy is relative to ferromagnetic bcc Fe, diamond Ge and black P (measured enthalpies usually start from red P or else from white P, which lies higher).", "The relaxed crystal is itself among the listed phases, one built by analogy with a form of Co₂GeP."]}, "run_times": {"relaxation_and_ground_state": ["The learned potential PET-OMat, first guess at the structure, which DFT may not use (16 atoms): 8 s on 4 vCPUs (AMD EPYC).", "r²SCAN single point (16 atoms, 48 k-points, spin-polarised): 24 s on 4 vCPUs (Intel Xeon).", "r²SCAN single point, 64 runs: from 10 s (16 atoms, 240 k-points, light settings) to 1.8 min (16 atoms, 240 k-points, spin-polarised, light settings) on 16 vCPUs, summing to 55 min.", "r²SCAN relaxation, 8 runs (spin-polarised): from 36 s (16 atoms, 200 k-points, 6 steps) to 2.7 min (16 atoms, 200 k-points, 12 steps) on 16 vCPUs (AMD EPYC), summing to 11 min.", "r²SCAN single point, with its SCF unconverged (16 atoms, 240 k-points, spin-polarised, light settings): 11 min on 16 vCPUs (AMD EPYC).", "r²SCAN single point (16 atoms, 240 k-points, spin-polarised, light settings): 6.1 min on 32 vCPUs (AMD EPYC).", "r²SCAN single point with band energies (16 atoms, 420 k-points, bands at 324 k-points, spin-polarised): 96 s on 16 vCPUs (AMD EPYC).", "Together these used 24 vCPU-hours."]}}